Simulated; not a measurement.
{"material": "amorphous Ta₈₄Ba₁₆ oxide", "family": "optical oxide films and glasses", "design": {"base": "Ta", "second": "Ba", "second_percent": 16, "third": null, "third_percent": 0, "fourth": null, "fourth_percent": 0}, "nominal_atomic_percent": {"Ba": 4.91, "O": 69.33, "Ta": 25.77}, "method": "One cell of this glass, which learned potentials quenched from the melt and DFT then relaxed. One cell's values scatter about the glass's. Springs kept the hot anions from pairing. So fast a quench leaves more disorder than a real glass has, and the composition may really crystallise or unmix. VASP then calculated the cells in r²SCAN+rVV10 at one k-point, without spin. A cell counts as relaxed if no force is over 0.15 eV/Å. A learned potential proposes how the ions follow a strain or a field, and directions in which it slides are pinned. That can leave one cell's modulus a fifth too high. The moduli are Voigt's averages, an upper bound. Neighbours are counted within 1.32 times the cation's usual distance to its three nearest anions, and their means are over the cations. The mean bond length averages each kind of bond's median. The formation energy is from the elements' crystals and molecules, whose runs had their own cutoff and k-meshes, with no correction. The electrons' responses are plain r²SCAN's. The spectrum is of independent electrons on a finer mesh, with the empty bands raised by HSE06's shift. Tauc's line is fitted where α is 30,000 to 200,000 per cm, and no gap is given where it ends well below the cells' lowest transitions. The index is at 633 nm, from ε∞ in a finite field, with that spectrum's dispersion.", "check_against_measurements": {"summary": "Against measurements on dense films and bulk glasses of oxides and oxynitrides, this method's mean error, and its root-mean-square error in a change, were: density 1% low and 5% (45 cases); Young's modulus 18% low and 21% (29 cases); index 1% high and 3% (34 cases); dielectric constant κ 3% low and 37% (76 cases); Tauc gap 13% low and 23% (31 cases, and 1 with no value). Over amorphous materials of all sorts, they were 1% high and 2% for 50 bond lengths, and 1% high and 13% for 53 coordination numbers. No formation energy or thermal conductivity was compared.", "properties": {"density": {"bar": "met", "least_change_taken_as_resolved": "12%"}, "Young's modulus": {"bar": "missed, with an error in a change of 21% (23% among films), against a bar of 11% and 64% for predicting no change", "least_change_taken_as_resolved": "26%"}, "refractive index": {"bar": "missed, with an error in a change of 4.1% among films, against a bar of 3.5% and 19% for predicting no change", "least_change_taken_as_resolved": "7%"}, "dielectric constant κ": {"bar": "missed, with an error in a change of 37% (45% among films), against a bar of 15% and 90% for predicting no change", "least_change_taken_as_resolved": "57%"}, "Tauc gap": {"bar": "missed, with an error in a change of 23%, against a bar of 9% and 39% for predicting no change", "least_change_taken_as_resolved": "26%"}, "mean bond length": {"bar": "missed, with an error in a change of 2.7% among films, against a bar of 2% and 22% for predicting no change", "least_change_taken_as_resolved": "4%"}, "mean coordination number": {"bar": "missed, with an error in a change of 13% (15% among films), against a bar of 10% and 69% for predicting no change", "least_change_taken_as_resolved": "17%"}}}, "atoms_in_the_cell": {"Ba": 5, "O": 70, "Ta": 26}, "density_g_per_cm3": 7.676, "youngs_modulus_gpa": 96.149, "mean_coordination": 6.226, "mean_bond_length_angstrom": 2.147, "formation_energy_ev_per_atom": -3.117, "static_dielectric_constant": 22.157, "refractive_index": 2.112, "tauc_gap_ev": 4.516, "bulk_modulus_gpa": 76.504, "shear_modulus_gpa": 37.251, "electronic_dielectric_constant": 4.283, "hse06_gap_between_levels_at_gamma_ev": 4.576, "failures": [], "structure_from_the_learned_potential": {"cubic_cell_side_angstrom": 11.431, "positions_angstrom": {"Ba": [[6.896, 8.421, 8.052], [6.255, 0.338, 10.522], [0.174, 7.974, 2.875], [0.28, 3.279, 0.564], [2.426, 9.502, 6.975]], "O": [[3.758, 8.655, 4.842], [7.248, 1.262, 1.318], [4.132, 5.983, 6.133], [8.558, 10.674, 2.555], [6.267, 4.18, 6.038], [6.158, 6.71, 4.685], [3.603, 3.558, 4.803], [9.978, 4.886, 7.139], [6.419, 9.264, 3.906], [2.22, 1.116, 0.621], [10.419, 1.03, 8.258], [3.44, 10.667, 10.365], [8.344, 2.742, 6.81], [8.106, 11.043, 5.299], [0.885, 3.021, 4.147], [3.594, 5.111, 9.637], [1.167, 8.08, 10.0], [10.68, 9.989, 7.588], [11.378, 3.508, 9.157], [4.856, 1.517, 8.616], [1.28, 5.677, 8.783], [1.517, 5.282, 6.215], [1.994, 6.05, 0.421], [6.63, 7.141, 2.065], [8.357, 5.506, 5.141], [8.561, 4.886, 2.31], [6.378, 4.583, 3.34], [4.699, 5.759, 0.712], [0.48, 8.139, 5.684], [4.248, 8.345, 1.962], [9.002, 4.424, 9.612], [10.477, 7.219, 8.109], [7.389, 5.783, 8.068], [1.647, 0.121, 8.763], [8.81, 7.794, 3.386], [3.116, 1.456, 3.315], [4.5, 11.348, 1.379], [4.15, 6.066, 3.354], [2.849, 3.61, 1.64], [6.235, 1.287, 5.866], [11.28, 10.187, 10.339], [1.681, 5.743, 3.076], [10.722, 5.673, 4.212], [10.054, 1.389, 5.093], [7.85, 2.34, 3.782], [3.865, 7.924, 10.918], [9.278, 2.556, 1.432], [3.267, 7.24, 8.284], [7.918, 11.068, 8.476], [5.417, 2.638, 2.151], [9.112, 8.999, 9.618], [3.687, 3.725, 7.539], [2.319, 2.58, 9.494], [9.036, 0.175, 10.94], [10.88, 0.61, 2.211], [5.834, 9.29, 0.054], [0.238, 1.278, 10.525], [10.601, 6.252, 10.481], [1.336, 2.216, 6.73], [10.414, 9.952, 4.299], [6.042, 3.759, 9.256], [7.103, 4.05, 0.306], [1.914, 9.884, 0.832], [1.308, 0.274, 4.705], [3.421, 0.719, 6.077], [5.122, 10.258, 7.447], [4.474, 2.392, 11.154], [8.675, 8.527, 5.905], [6.794, 6.722, 10.525], [10.362, 8.369, 0.77]], "Ta": [[9.042, 0.686, 1.306], [10.773, 5.268, 8.833], [4.071, 3.198, 9.475], [1.46, 11.285, 10.709], [5.705, 7.441, 0.469], [8.274, 9.561, 4.093], [5.051, 4.86, 4.846], [7.274, 4.872, 10.03], [4.992, 0.586, 7.028], [2.402, 2.004, 4.975], [3.191, 5.398, 1.762], [4.969, 7.972, 3.75], [11.036, 0.244, 4.048], [2.525, 6.839, 10.077], [7.289, 3.212, 2.035], [8.106, 4.654, 6.755], [10.645, 8.223, 10.458], [9.618, 10.946, 9.096], [8.103, 1.52, 5.39], [0.836, 4.889, 4.509], [3.823, 1.755, 1.541], [0.73, 1.846, 8.484], [10.412, 8.41, 6.674], [3.764, 9.79, 0.561], [7.808, 6.132, 3.412], [2.95, 5.428, 7.5]]}}, "structure_relaxed_by_dft": {"cubic_cell_side_angstrom": 11.21, "positions_angstrom": {"Ba": [[6.084, 7.951, 7.364], [6.017, 0.225, 10.328], [0.023, 7.804, 2.182], [0.393, 3.421, 0.718], [2.359, 9.898, 6.999]], "O": [[3.989, 8.735, 5.142], [7.544, 0.841, 1.028], [4.472, 5.953, 6.575], [8.921, 10.263, 2.219], [6.297, 3.942, 6.226], [6.095, 6.826, 4.928], [3.772, 3.589, 4.914], [10.29, 4.761, 6.546], [6.37, 9.253, 3.538], [2.177, 1.195, 0.789], [10.08, 1.144, 8.064], [3.108, 10.372, 10.454], [8.572, 2.586, 6.306], [8.227, 10.798, 4.941], [1.0, 3.344, 4.628], [3.312, 5.129, 9.646], [0.684, 7.805, 10.199], [10.394, 9.867, 7.132], [11.106, 3.465, 9.211], [5.078, 1.855, 8.439], [1.107, 5.669, 8.704], [1.705, 5.557, 6.044], [1.854, 6.051, 0.679], [6.578, 6.91, 2.199], [8.273, 5.5, 5.136], [8.226, 4.63, 1.747], [6.359, 4.679, 3.59], [4.569, 5.608, 0.954], [11.114, 7.113, 5.098], [4.023, 8.024, 2.134], [8.727, 3.943, 8.526], [10.241, 7.179, 7.798], [7.481, 5.858, 7.831], [1.201, 11.147, 9.099], [8.782, 7.547, 3.249], [3.153, 1.606, 3.438], [4.438, 11.17, 1.518], [4.016, 6.059, 3.713], [2.892, 3.66, 1.874], [6.23, 1.207, 5.342], [10.66, 9.893, 11.017], [1.425, 5.72, 3.245], [10.026, 5.147, 3.483], [10.023, 1.32, 4.333], [7.857, 2.545, 3.437], [3.744, 7.757, 10.846], [9.493, 2.161, 1.34], [2.94, 7.39, 8.291], [7.345, 0.111, 7.642], [5.651, 2.47, 1.952], [8.665, 9.023, 9.057], [3.281, 3.689, 7.517], [2.232, 2.455, 9.541], [8.676, 0.166, 10.119], [0.026, 0.125, 1.89], [5.688, 9.075, 0.334], [11.06, 1.178, 10.771], [9.568, 5.972, 9.887], [1.317, 1.883, 6.897], [10.476, 9.513, 4.349], [5.708, 4.306, 9.124], [7.434, 3.419, 10.899], [1.876, 9.579, 1.281], [1.442, 0.33, 4.733], [3.653, 1.001, 6.191], [4.898, 10.277, 7.611], [4.376, 2.405, 11.001], [8.312, 8.372, 5.709], [6.764, 6.532, 10.467], [9.238, 7.74, 0.496]], "Ta": [[9.459, 0.337, 0.689], [10.521, 5.102, 8.433], [3.957, 3.25, 9.354], [1.229, 10.972, 11.102], [5.65, 7.166, 0.62], [8.232, 9.335, 3.728], [5.151, 4.893, 5.011], [7.363, 4.86, 9.636], [5.348, 0.726, 6.96], [2.451, 2.163, 5.139], [3.052, 5.467, 2.102], [4.977, 7.923, 3.886], [11.116, 11.205, 3.78], [2.3, 6.8, 10.06], [7.535, 2.736, 1.516], [8.087, 4.444, 6.637], [9.929, 8.022, 10.106], [9.011, 10.855, 8.294], [8.075, 1.493, 4.909], [0.27, 5.159, 4.677], [3.856, 1.826, 1.675], [0.648, 1.74, 8.611], [10.067, 8.21, 6.233], [3.744, 9.538, 0.811], [8.0, 5.742, 3.228], [2.861, 5.529, 7.448]]}}, "run_times": ["melt and quench on the learned potential PET-MAD-S 1.6 (with VASP's single points, to correct its pressure), 6 runs (101 atoms): 9,296 to 19,247 s each on 4 vCPUs (AMD EPYC).", "r²SCAN+rVV10 relaxation in VASP, 6 runs (101 atoms): 757 to 4,687 s each on 16 vCPUs (AMD EPYC, Intel Xeon).", "r²SCAN response to a field in VASP, 4 runs (101 atoms): 1,604 to 4,337 s each on 16 vCPUs (AMD EPYC).", "r²SCAN+rVV10 force constants in VASP, 4 runs (101 atoms): 538 to 1,718 s each on 16 vCPUs (AMD EPYC, Intel Xeon).", "r²SCAN+rVV10 elastic constants in VASP, 6 runs (101 atoms): 1,286 to 2,256 s each on 16 vCPUs (AMD EPYC, Intel Xeon).", "HSE06 levels in VASP, 4 runs (101 atoms): 260 to 504 s each on 16 vCPUs (AMD EPYC, Intel Xeon).", "r²SCAN optical spectrum in VASP, 4 runs (101 atoms): 824 to 1,520 s each on 16 vCPUs (AMD EPYC, Intel Xeon).", "r²SCAN response to a field in VASP (again, by damped steps, as the Born charges had missed their sum rule) (101 atoms): 3,526 s on 16 vCPUs (AMD EPYC)."]}